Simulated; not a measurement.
{"formula": "Be4H7Br", "space_group": "Pmn2_1", "property": "relaxed structure and formation energy", "method": {"name": "r²SCAN", "program": "dft", "known_error": "On compounds other than oxides and halides in our tests, it missed measured formation enthalpies by 0.06 eV per atom and volumes by 1.6% on average. Its competing phases and elements may have used any of our builds. Put on one zero, their energies agreed within 0.13 meV per atom in nine of ten, but about one magnetic run in fifty ended in another state."}, "notes": ["A learned potential took the relaxation's first steps, and DFT finished it. No distortion of lower symmetry was looked for, except any that an order of spins or orbitals brings, so the crystal may be unstable against one.", "The hull is built from a list of measured and predicted phases of these elements, in the same method. Most of those were relaxed by a learned potential and then loosely by DFT, which in a few left the potential's cell as it was.", "The formation energy leaves out zero-point energy, which matters with so much hydrogen.", "A label such as Be1 counts that element's sites, in the structure's order.", "The formation energy is relative to hcp Be, H₂ molecules and solid Br₂.", "Our list of phases has no other structure of this formula, so none was compared.", "The gap in r²SCAN is typically 20 to 30% too narrow, by our tests."], "structure": {"cell": {"a": 11.958, "b": 4.741, "c": 4.32}, "sites": [["Be", "4b", 0.0947, 0.0033, 0], ["Be", "4b", 0.2472, 0.6672, 0.2873], ["H", "2a", 0, 0.8667, 0.8456], ["H", "4b", 0.1464, 0.8043, 0.1999], ["H", "4b", 0.1656, 0.1259, 0.7728], ["H", "4b", 0.2224, 0.5695, 0.596], ["Br", "2a", 0, 0.3029, 0.2754]], "relaxed_in": "r²SCAN", "before_relaxation": {"source": "a calculated one from the Alexandria database", "space_group": "Pmn2_1", "cell": {"a": 11.914, "b": 4.733, "c": 4.314}, "sites": [["Be", "4b", 0.0946, 0.0066, 0], ["Be", "4b", 0.2471, 0.6669, 0.2884], ["H", "2a", 0, 0.8676, 0.8436], ["H", "4b", 0.1454, 0.8049, 0.2023], ["H", "4b", 0.1653, 0.1256, 0.7677], ["H", "4b", 0.2222, 0.5731, 0.5999], ["Br", "2a", 0, 0.3059, 0.2755]]}}, "values": {"formation_energy_eV_per_atom": -0.189, "energy_above_hull_meV_per_atom": 37, "cohesive_energy_eV_per_atom": 2.93, "band_gap_eV": 5.77, "gap_is_direct": false, "least_direct_gap_eV": 5.87, "density_g_per_cm3": 1.67, "volume_Å3_per_atom": 10.2, "magnetic_order": "none", "dimensions_of_bonding": 3, "is_polar": true, "nearest_neighbours_Å": {"Be–H": 1.42, "Be–Br": 2.17}, "neighbours": {"Be1": "3 H (2 at 1.42 and 1 at 1.46 Å) and 1 Br at 2.17 Å [BeH₃Br tetrahedron, angles 98 to 116°]", "Be2": "4 H (1 at 1.42, 1 at 1.43 and 2 at 1.44 Å) [BeH₄ tetrahedron, angles 103 to 115°]", "H1": "2 Be at 1.46 Å (101° apart)", "H2, H3 and H4": "2 Be at 1.42 to 1.44 Å (133 to 147° apart)", "Br": "2 Be at 2.17 Å (63° apart)"}, "shortest_distances_of_other_pairs_Å": {"Be–Be": 2.26}, "lowest_mixture_of_other_formulas": [{"formula": "BeH2", "space_group": "Ibam", "share_of_atoms": 0.75, "formation_energy_eV_per_atom": -0.09, "structure_is_from": "the Materials Project"}, {"formula": "BeHBr", "space_group": "Cmc2_1", "share_of_atoms": 0.25, "formation_energy_eV_per_atom": -0.633, "structure_is_by_analogy": true}], "energy_above_that_mixture_meV_per_atom": 37}, "notes_on_the_results": {"notes": ["Through its 3 H and 1 Br, Be1 shares an edge with 1 Be, and corners with 2 Be (Be–H–Be 133 to 147°). Through its 4 H, Be2 shares corners with 4 Be (Be–H–Be 133 to 147°).", "No moments survive from a start with parallel spins.", "The band gap is indirect, from a point near k = (0.33, 0.5, 0.17) to the zone-boundary point k = (0.5, 0.5, 0.5). The least direct gap lies at the zone-boundary point k = (0.5, 0.5, 0.5). Here k is in the reciprocal axes of the conventional cell."]}, "run_times": {"relaxation_and_ground_state": ["The learned potential PET-MAD, first guess at the structure, which DFT may not use (24 atoms): 9 s on 4 vCPUs (Intel Xeon).", "r²SCAN single point (24 atoms, 40 k-points, spin-polarised): 21 s on 4 vCPUs (Intel Xeon).", "r²SCAN single point (24 atoms, 168 k-points): 11 s on 16 vCPUs (Intel Xeon).", "r²SCAN relaxation (24 atoms, 40 k-points, 6 steps): 7 s on 16 vCPUs (Intel Xeon).", "r²SCAN single point with band energies, 2 runs (24 atoms, 40 k-points): 8 s (bands at 33 k-points) and 9 s (bands at 68 k-points) on 16 vCPUs (Intel Xeon).", "r²SCAN single point with band energies (24 atoms, 40 k-points, bands at 7 k-points): 19 s on 4 vCPUs (Intel Xeon).", "Together these used 13 vCPU-minutes."]}}